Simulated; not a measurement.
{"formula": "Cs3IO5", "space_group": "Cmcm", "property": "refractive index and optical absorption", "method": {"name": "r²SCAN by independent particles, moved to HSE06's gap, without excitons, local fields, phonons or spin–orbit coupling", "program": "dft", "known_error": "In our tests on 54 crystals with direct gaps over 1.2 eV, it missed the refractive index measured below the gap by 3% on average, while Abbe numbers were about a quarter too high, and absorption near the edge was often only half the measured."}, "notes": ["If p, d or f levels of I form a band edge, spin–orbit coupling mixes them, which can brighten a weak or forbidden transition, though not one that parity forbids, and can shrink the spread between polarisations.", "The onsets share the error of HSE06's gap. In our tests on 150 semiconductors to which it gave 1 to 4 eV, HSE06 missed the measured gap by 0.3 eV on average, and was up to about 1 eV too narrow in ionic ones.", "The remaining notes are on the crystal's structure and ground state.", "The gap in r²SCAN is typically 20 to 30% too narrow, by our tests."], "values": {"refractive_index_at_long_wavelengths": 1.73, "electronic_permittivity": 2.99, "refractive_index_at_589_nm": 1.76, "refractive_index_at_589_nm_by_polarisation": {"along a": 1.77, "along b": 1.73, "along c": 1.76}, "birefringence_at_long_wavelengths": 0.032, "birefringence_at_589_nm": 0.036, "abbe_number": 42, "onset_of_direct_absorption_at_1_per_μm_eV": 4.77, "onset_above_band_gap_eV": 0.79, "onset_of_direct_absorption_at_10_per_μm_eV": 5.34, "direct_absorption_at_589_nm_per_μm": 0, "efficiency_of_an_ideal_solar_cell_0.5_μm_thick_by_direct_absorption_percent": 0.0}, "structure": {"cell": {"a": 9.696, "b": 8.817, "c": 9.321}, "sites": [["Cs", "4c", 0, 0.2008, 0.25], ["Cs", "8e", 0.2711, 0, 0], ["I", "4c", 0, 0.7415, 0.25], ["O", "4c", 0, 0.5339, 0.25], ["O", "8f", 0, 0.1685, 0.5722], ["O", "8g", 0.1921, 0.7481, 0.25]], "relaxed_in": "r²SCAN", "starting_structure": "a calculated one from the Materials Cloud three-dimensional crystals database, as copied in the data set Massive Atomic Diversity"}, "ground_state": {"method": "r²SCAN", "program": "dft", "energy_above_hull_meV_per_atom": 0, "magnetic_order": "none"}, "notes_on_the_results": {"notes": ["Every transition is moved up by 1.18 eV, which makes the least direct gap 3.98 eV, as in HSE06. That is also its band gap.", "The transition across r²SCAN's least direct gap, at Γ, is forbidden or nearly so: its Kane energy 2|p|²/m is under 0.01 eV. The first transition at that point whose mean Kane energy is 1 eV or more lies 1.05 eV higher.", "Direct absorption that is under 1 per μm, but can still matter in a thick piece, begins at the least direct gap of 3.98 eV.", "Some polarisation reaches 1 per μm at 4.69 eV, and at 4.89 eV all of them do, a spread of 0.20 eV. By axis, it is first reached at 4.69 eV along a, 4.89 eV along b and 4.78 eV along c.", "Up to 11 eV, the mean ε₂, smoothed, has peaks of 1.3 at 5.7 eV, 1.9 at 6.7 eV and 4.2 at 9.8 eV."]}, "run_times": {"this_property": ["HSE06 single point (18 atoms, 32 k-points): 22 s on 16 vCPUs (AMD EPYC).", "r²SCAN single point with independent-particle optics, 2 runs (18 atoms, 63 k-points): 23 s (1 k-point for the optics, 35 empty bands) and 7.7 min (75 empty bands) on 4 vCPUs (AMD EPYC).", "Together these used 38 vCPU-minutes."]}}